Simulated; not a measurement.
{"formula": "La3Mg2Zn9", "space_group": "Immm", "property": "electric field gradients and quadrupole couplings", "method": {"name": "r²SCAN", "program": "dft", "known_error": "In our tests on 74 crystals, 83 quadrupole couplings of various elements lay typically 10% from the measured ones, and within 25% four times in five, though small ones can be far off."}, "notes": ["The gradients are for atoms at rest. Vzz is the tensor's principal value of largest size. A coupling is the size of eQVzz/h, for the isotope's tabulated quadrupole moment Q (Stone, IAEA, INDC(NDS)-0833, 2021). A site's number counts its element's sites in the structure's order."], "caution": "Some of these results are doubtful; see the notes after them.", "structure": {"cell": {"a": 4.552, "b": 8.979, "c": 13.906}, "sites": [["La", "2a", 0, 0, 0], ["La", "4i", 0, 0, 0.2914], ["Mg", "4h", 0, 0.1845, 0.5], ["Zn", "2d", 0.5, 0, 0.5], ["Zn", "8l", 0, 0.2805, 0.1397], ["Zn", "8l", 0, 0.3592, 0.3386]], "relaxed_in": "r²SCAN", "starting_structure": "a calculated one from the Alexandria database"}, "values": {"sites": {"La1": {"Vzz_1e21_V_per_m2": -11.5, "asymmetry": 0.32, "Vzz_axis": "along c", "isotope": "139La", "quadrupole_coupling_size_MHz": 57.0, "highest_NQR_line_MHz": 12.1}, "La2": {"Vzz_1e21_V_per_m2": -5.04, "asymmetry": 0.29, "Vzz_axis": "along a", "isotope": "139La", "quadrupole_coupling_size_MHz": 25.1, "highest_NQR_line_MHz": 5.33}, "Mg": {"Vzz_1e21_V_per_m2": -0.32, "asymmetry": 0.45, "isotope": "25Mg", "quadrupole_coupling_size_MHz": 1.52, "highest_NQR_line_MHz": 0.439}, "Zn1": {"Vzz_1e21_V_per_m2": 2.39, "asymmetry": 0.63, "isotope": "67Zn", "quadrupole_coupling_size_MHz": 7.04, "highest_NQR_line_MHz": 1.98}, "Zn2": {"Vzz_1e21_V_per_m2": -3.31, "asymmetry": 0.64, "isotope": "67Zn", "quadrupole_coupling_size_MHz": 9.76, "highest_NQR_line_MHz": 2.74}, "Zn3": {"Vzz_1e21_V_per_m2": 3.58, "asymmetry": 0.62, "isotope": "67Zn", "quadrupole_coupling_size_MHz": 10.6, "highest_NQR_line_MHz": 2.97}}}, "ground_state": {"method": "r²SCAN", "program": "dft", "energy_above_hull_meV_per_atom": 4, "magnetic_order": "none"}, "notes_on_the_results": {"notes": ["At Mg, Zn1, Zn2 and Zn3, a coarser mesh of k-points may change the gradient by up to a quarter, or by 0.04 × 10²¹ V/m² where it is small."]}, "run_times": {"this_property": ["r²SCAN single point with electric field gradients, 2 runs (14 atoms): 13 s (324 k-points) and 25 s (675 k-points) on 16 vCPUs (AMD EPYC)."]}}